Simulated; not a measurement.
{"formula": "SrGdCuTeS2", "space_group": "Cmcm", "property": "magnetic ground state among collinear orders", "method": {"name": "r²SCAN+rVV10", "program": "dft", "known_error": "On compounds whose moments are Gd's in our tests, it told rightly whether a magnet has a net moment or is an antiferromagnet in 74 of 88, and gave a net moment to 14 of the 68 antiferromagnets. Its competing phases and elements may have used any of our builds. Put on one zero, their energies agreed within 0.13 meV per atom in nine of ten, but about one magnetic run in fifty ended in another state."}, "notes": ["The moments are spins alone, and a site's is that within a sphere whose radius is about 0.4 of its atom's shortest bond.", "The values with spin–orbit coupling rest on a further run, with no atom moved and the spins started along c. All the others leave it out.", "Without spin–orbit coupling, a narrow gap in r²SCAN+rVV10 of a compound of Sb, Te, Hg or Tl can be too wide as well as too narrow."], "caution": "Some of these results are doubtful; see the notes after them.", "values": {"magnetic_order": "antiferromagnetic", "kind_of_order_is_decided_in_this_method": true, "net_moment_μB_per_formula_unit": 0.0, "site_moments_μB": {"Gd": [6.97, -6.97]}, "with_spin_orbit": {"sizes_of_spin_moments_μB": {"Gd": 6.94}}, "without_it_on_the_same_k_points": {"sizes_of_spin_moments_μB": {"Gd": 6.96}}, "list_of_orders": [{"order": "the ground state's order (spins opposed in all of the Gd–Gd pairs at 4.04 Å, none at 5.51 Å and half at 7.23 Å)", "energy_meV_per_magnetic_atom": -0.6}, {"order": "spins opposed in all of the Gd–Gd pairs at 4.04 Å, half at 5.51 Å and half at 7.23 Å", "energy_meV_per_magnetic_atom": -0.5}, {"order": "spins opposed in all of the Gd–Gd pairs at 4.04 Å, all at 5.51 Å and half at 7.23 Å", "energy_meV_per_magnetic_atom": -0.5}, {"order": "spins opposed in none of the Gd–Gd pairs at 4.04 Å, all at 5.51 Å and none at 7.23 Å", "energy_meV_per_magnetic_atom": -0.2}, {"order": "parallel spins", "energy_meV_per_magnetic_atom": 0}]}, "structure": {"cell": {"a": 4.037, "b": 13.887, "c": 11.028}, "sites": [["Sr", "4c", 0, 0.214, 0.25], ["Gd", "4a", 0, 0, 0], ["Cu", "4c", 0, 0.5207, 0.25], ["Te", "4c", 0, 0.9009, 0.25], ["S", "8f", 0, 0.379, 0.582]], "relaxed_in": "r²SCAN+rVV10", "starting_structure": "a calculated one from the Open Quantum Materials Database"}, "ground_state": {"method": "r²SCAN+rVV10", "program": "dft", "energy_above_hull_meV_per_atom": 59}, "notes_on_the_results": {"notes": ["By their coarse meshes of k-points, the list's energies can be several meV off.", "The lowest orders that were compared lie within 1 meV per magnetic atom of each other, so in this method the crystal would order only below about 10 K, if at all, unless other pairs of spins couple more strongly.", "Spins are opposed in all of the Gd–Gd pairs at 4.04 Å and in none at 5.51 Å. The spins form alternating (110) layers, 3.9 Å apart.", "This is the lowest state found from nine collinear starts. The list's distances and energies, per Gd, are from rougher runs with fewer k-points, on the structure relaxed from parallel spins. With the full k-points, and relaxed only where that promised a gain, this state lies 0.6 meV per Gd below parallel spins. Relaxing this order promised next to no gain, so its structure is the one to which the parallel start relaxed. The list leaves out further states, from −0.2 up."]}}